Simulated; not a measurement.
{"formula": "Cs2LiAsO4", "space_group": "Cmc2_1", "property": "phonon spectrum", "method": {"name": "harmonic phonons by finite displacements in r²SCAN", "program": "The DFT code for the forces and phonopy 4.13 for the interpolation, with our own scripts for the force constants and sums", "known_error": "In our tests of r²SCAN on insulators without moments, the highest optical frequency at Γ, without any longitudinal shift, was typically 1.3% from the measured one (91 crystals) and the entropy at 298 K 1.2% (62), with nine in ten within about 6 and 4%, but one soft polar mode was 30% too low."}, "notes": ["The force constants are from frozen waves at 6 distinct wavevectors, on a superlattice that is at least 11 Å across.", "The LO–TO splitting is from Born charges and ε∞ found by perturbation theory with r²SCAN.", "The optical frequencies at Γ are without the shift of the longitudinal modes.", "The sums over the modes are given whether or not the crystal survives to each temperature, and leave out anharmonicity and thermal expansion.", "An instability between the calculated wavevectors could be missed, as could a weak one to a uniform strain.", "The Debye temperature is that of a Debye spectrum with the same mean frequency, and can lie far from the usual one, which rests on the sound waves.", "The dispersion's lines are in the reciprocal axes of the conventional cell, and run from Γ up to the wave that doubles the primitive cell. A point with * is interpolated, which is least sure for the lowest branches, and can make a real mode imaginary. At ζ = 0 the longitudinal modes have their shift for that direction.", "Wavevectors q are in the reciprocal axes of the conventional cell. After ≡ comes the shortest equivalent one.", "The remaining notes are on the crystal's structure and ground state.", "The gap in r²SCAN is typically 20 to 30% too narrow, by our tests."], "values": {"has_imaginary_modes": false, "highest_frequency_cm-1": 853, "optical_frequencies_at_gamma_cm-1": [45, 47, 56, 59, 69, 71, 74, 77, 77, 81, 88, 91, 94, 100, 119, 136, 137, 142, 158, 160, 184, 294, 304, 316, 322, 343, 346, 348, 376, 379, 391, 401, 425, 442, 472, 472, 489, 771, 776, 789, 799, 804, 807, 817, 844], "highest_longitudinal_frequency_at_gamma_cm-1": 852, "frequencies_at_zone_boundary_cm-1": {"q = (1, 0, 0) ≡ (0, 1, 0)": [20, 41, 46, 47, 53, 59, 59, 62, 72, 74, 75, 75, 90, 93, 94, 100, 103, 119, 135, 136, 140, 158, 162, 178, 294, 304, 314, 320, 334, 346, 348, 376, 384, 397, 420, 430, 442, 472, 476, 491, 774, 792, 796, 805, 806, 810, 819, 848], "q = (0, 0, 1/2)": [30, 30, 30, 30, 54, 54, 65, 65, 72, 72, 74, 74, 83, 83, 92, 92, 121, 121, 132, 132, 155, 155, 178, 178, 298, 298, 316, 316, 348, 348, 359, 359, 388, 388, 433, 433, 459, 459, 488, 488, 774, 774, 802, 802, 806, 806, 845, 845], "q = (1/2, 1/2, 0)": [46, 47, 48, 50, 52, 54, 56, 60, 69, 73, 82, 83, 85, 90, 105, 107, 132, 136, 144, 144, 160, 160, 182, 183, 300, 300, 314, 316, 334, 344, 362, 370, 395, 399, 405, 414, 455, 464, 489, 491, 773, 775, 789, 791, 818, 819, 839, 850], "q = (1, 0, 1/2) ≡ (0, 1, 1/2)": [47, 47, 52, 52, 57, 57, 59, 59, 64, 64, 72, 72, 82, 82, 96, 96, 121, 121, 127, 127, 154, 154, 177, 177, 298, 298, 316, 316, 340, 340, 359, 359, 401, 401, 420, 420, 459, 459, 484, 484, 785, 785, 800, 800, 806, 806, 836, 836], "q = (1/2, 1/2, 1/2)": [48, 48, 50, 50, 57, 57, 60, 60, 70, 70, 88, 88, 93, 93, 99, 99, 129, 129, 153, 153, 160, 160, 178, 178, 303, 303, 315, 315, 342, 342, 367, 367, 387, 387, 403, 403, 476, 476, 482, 482, 773, 773, 794, 794, 819, 819, 842, 842]}, "dispersion_cm-1": {"(ζ, 0, 0)": {"ζ = 0": [0, 0, 0, 45, 47, 56, 59, 69, 71, 74, 77, 77, 81, 88, 91, 100, 115, 123, 136, 140, 142, 158, 160, 184, 294, 304, 316, 322, 343, 346, 348, 379, 391, 401, 410, 425, 469, 472, 472, 489, 771, 776, 789, 799, 807, 817, 844, 852], "ζ = 1/2*": [41, 43, 48, 52, 53, 56, 59, 62, 68, 73, 83, 83, 86, 87, 105, 108, 132, 137, 143, 145, 159, 161, 179, 185, 299, 301, 314, 315, 338, 339, 365, 367, 397, 399, 406, 413, 456, 463, 486, 496, 771, 777, 789, 792, 818, 819, 838, 852], "ζ = 1": [20, 41, 46, 47, 53, 59, 59, 62, 72, 74, 75, 75, 90, 93, 94, 100, 103, 119, 135, 136, 140, 158, 162, 178, 294, 304, 314, 320, 334, 346, 348, 376, 384, 397, 420, 430, 442, 472, 476, 491, 774, 792, 796, 805, 806, 810, 819, 848]}, "(0, ζ, 0)": {"ζ = 0": [0, 0, 0, 45, 47, 56, 59, 69, 71, 75, 77, 77, 88, 91, 94, 100, 119, 119, 136, 137, 143, 158, 160, 186, 294, 304, 316, 322, 343, 346, 348, 376, 379, 391, 421, 430, 442, 472, 484, 489, 771, 789, 799, 804, 807, 813, 817, 852], "ζ = 1/2*": [14, 23, 41, 50, 53, 54, 59, 60, 69, 72, 77, 77, 89, 92, 97, 99, 111, 119, 135, 138, 142, 158, 161, 182, 294, 304, 315, 321, 340, 345, 346, 376, 383, 394, 421, 430, 442, 472, 480, 491, 772, 790, 798, 805, 807, 811, 818, 850], "ζ = 1": [20, 41, 46, 47, 53, 59, 59, 62, 72, 74, 75, 75, 90, 93, 94, 100, 103, 119, 135, 136, 140, 158, 162, 178, 294, 304, 314, 320, 334, 346, 348, 376, 384, 397, 420, 430, 442, 472, 476, 491, 774, 792, 796, 805, 806, 810, 819, 848]}, "(0, 0, ζ)": {"ζ = 0": [0, 0, 0, 45, 47, 56, 59, 69, 71, 74, 77, 77, 81, 88, 94, 99, 119, 123, 136, 137, 142, 158, 160, 184, 294, 304, 316, 328, 343, 346, 348, 376, 380, 401, 425, 440, 442, 472, 472, 502, 773, 776, 799, 802, 804, 807, 844, 846], "ζ = 1/4*": [14, 15, 36, 42, 43, 54, 57, 71, 71, 73, 76, 76, 81, 89, 91, 94, 118, 127, 130, 139, 144, 159, 167, 184, 295, 302, 314, 323, 345, 349, 349, 370, 382, 396, 428, 438, 448, 469, 477, 498, 773, 775, 800, 802, 805, 807, 844, 846], "ζ = 1/2": [30, 30, 30, 30, 54, 54, 65, 65, 72, 72, 74, 74, 83, 83, 92, 92, 121, 121, 132, 132, 155, 155, 178, 178, 298, 298, 316, 316, 348, 348, 359, 359, 388, 388, 433, 433, 459, 459, 488, 488, 774, 774, 802, 802, 806, 806, 845, 845]}}, "density_of_states": {"bin_width_cm-1": 50, "percent_of_modes": [7, 24, 12, 8, 0, 1, 11, 8, 5, 8, 0, 0, 0, 0, 0, 8, 9, 0]}, "mean_frequency_cm-1": 310, "mean_frequency_by_element_cm-1": {"Cs": 66, "Li": 407, "As": 318, "O": 406}, "debye_temperature_of_the_mean_frequency_K": 595, "widest_gap_cm-1": 269, "branch_groups": [{"branches": 24, "range_cm-1": [0, 186], "kinetic_energy_percent": {"Cs": 50, "O": 35, "As": 14}}, {"branches": 2, "range_cm-1": [294, 304], "kinetic_energy_percent": {"O": 87, "Li": 12}}, {"branches": 14, "range_cm-1": [313, 502], "kinetic_energy_percent": {"O": 51, "Li": 39}}, {"branches": 8, "range_cm-1": [771, 853], "kinetic_energy_percent": {"O": 84, "As": 16}}], "zero_point_energy_meV_per_atom": 57.7, "vibrational_free_energy_meV_per_atom": {"50 K": 57, "100 K": 53, "200 K": 35, "298 K": 10, "600 K": -105, "1000 K": -314}, "vibrational_entropy_J_per_K_mol_atoms": {"50 K": 4.8, "100 K": 11.4, "200 K": 21.2, "298 K": 28.6, "600 K": 43.8, "1000 K": 56.0}, "isochoric_heat_capacity_J_per_K_mol_atoms": {"50 K": 7.2, "100 K": 11.7, "200 K": 16.9, "298 K": 19.8, "600 K": 23.2, "1000 K": 24.3}, "isochoric_specific_heat_at_298_K_J_per_g_K": 0.385, "mean_on_site_force_constant_N_per_m": {"Cs": 40, "Li": 72, "As": 786, "O": 225}, "rms_displacement_along_one_axis_at_298_K_Å": {"Cs": 0.138, "Li": 0.13, "As": 0.105, "O": 0.138}, "rms_displacement_along_one_axis_at_0_K_Å": {"Cs": 0.047, "Li": 0.083, "As": 0.041, "O": 0.069}, "rms_displacement_by_axis_at_298_K_Å": {"Cs": {"a": 0.125, "b": 0.148, "c": 0.14}, "Li": {"a": 0.122, "b": 0.141, "c": 0.126}, "As": {"a": 0.092, "b": 0.118, "c": 0.104}, "O": {"a": 0.127, "b": 0.153, "c": 0.134}}}, "structure": {"cell": {"a": 5.979, "b": 12.261, "c": 8.201}, "sites": [["Cs", "4a", 0, 0.0664, 0], ["Cs", "4a", 0, 0.3953, 0.1466], ["Li", "4a", 0, 0.2067, 0.4165], ["As", "4a", 0, 0.3017, 0.7023], ["O", "4a", 0, 0.1658, 0.6586], ["O", "4a", 0, 0.3619, 0.5152], ["O", "8b", 0.2321, 0.3383, 0.8073]], "relaxed_in": "r²SCAN", "starting_structure": "a measured one from the Crystallography Open Database"}, "ground_state": {"method": "r²SCAN", "program": "dft", "energy_above_hull_meV_per_atom": 0, "magnetic_order": "none"}, "notes_on_the_results": {"notes": ["The zone's boundary is listed only where a wave doubles the cell. The softest mode there has 67% of its kinetic energy on Cs, 17% on As and 14% on O, and moves the atoms mostly along c."]}, "run_times": {"this_property": ["r²SCAN single point, 31 runs (16 atoms, 48 k-points): 18 to 22 s each on 4 vCPUs (AMD EPYC), summing to 10 min.", "r²SCAN single point, 94 runs (32 atoms, 24 k-points): 9 to 21 s each on 16 vCPUs (AMD EPYC), summing to 23 min.", "r²SCAN DFPT permittivity and Born charges with their ground state (16 atoms, 45 k-points, further k-points of its own for the field's response): 14 s on 16 vCPUs (AMD EPYC).", "phonopy, phonon spectrum and thermal properties from given force constants (16 atoms): 4 s on 4 vCPUs (AMD EPYC).", "phonopy, phonon density of states from given force constants (16 atoms): 3 s on 4 vCPUs (AMD EPYC).", "phonopy, phonon dispersion from given force constants (16 atoms): 2 s on 4 vCPUs (AMD EPYC).", "Together these used 6.8 vCPU-hours."]}}